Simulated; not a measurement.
{"formula": "PdBe", "space_group": "Pm-3m", "property": "relaxed structure and formation energy", "method": {"name": "r²SCAN", "program": "dft", "known_error": "On alloys and other crystals with few anions or none in our tests, it missed measured formation enthalpies by 0.05 eV per atom and volumes by 1.5% on average. Its competing phases and elements may have used one too. Put on one zero, their energies agreed within 0.13 meV per atom in nine of ten, but about one magnetic run in fifty ended in another state."}, "notes": ["A learned potential took the relaxation's first steps, and DFT finished it. No distortion of lower symmetry was looked for, except any that an order of spins or orbitals brings, so the crystal may be unstable against one.", "The hull is built from a list of measured and predicted phases of these elements, in the same method. Most of those were relaxed by a learned potential and then loosely by DFT, which in a few left the potential's cell as it was.", "In our tests the cohesive energies of 22 transition metals missed by 0.4 eV per atom on average, and a compound carries its elements' errors in proportion.", "The states at the Fermi level are averaged over about 0.1 eV.", "The formation energy is relative to fcc Pd (ferromagnetic in r²SCAN, unlike the real metal; the moments lower it by about 10 meV per atom) and hcp Be.", "Our list of phases has no other structure of this formula, so none was compared."], "structure": {"cell": {"a": 2.812}, "sites": [["Pd", "1a", 0, 0, 0], ["Be", "1b", 0.5, 0.5, 0.5]], "relaxed_in": "r²SCAN", "before_relaxation": {"source": "a measured one from the Crystallography Open Database", "space_group": "Pm-3m", "cell": {"a": 2.813}, "sites": [["Pd", "1a", 0, 0, 0], ["Be", "1b", 0.5, 0.5, 0.5]]}}, "values": {"formation_energy_eV_per_atom": -0.576, "energy_above_hull_meV_per_atom": 0, "cohesive_energy_eV_per_atom": 4.53, "band_gap_eV": 0.0, "states_at_fermi_level_per_eV_per_atom": 0.46, "unenhanced_sommerfeld_coefficient_mJ_per_K2_per_mol_of_atoms": 1.1, "density_g_per_cm3": 8.62, "volume_Å3_per_atom": 11.12, "magnetic_order": "none", "dimensions_of_bonding": 3, "is_polar": false, "nearest_neighbours_Å": {"Pd–Be": 2.44}, "neighbours": {"Pd": "8 Be at 2.44 Å and 6 Pd at 2.81 Å", "Be": "8 Pd at 2.44 Å and 6 Be at 2.81 Å"}, "lowest_mixture_of_other_formulas": [{"formula": "Pd5Be4", "space_group": "I4/mmm", "share_of_atoms": 0.857, "formation_energy_eV_per_atom": -0.569, "structure_is_from": "our own calculations"}, {"formula": "PdBe5", "space_group": "F-43m", "share_of_atoms": 0.143, "formation_energy_eV_per_atom": -0.317, "structure_is_from": "the Materials Project"}], "energy_above_that_mixture_meV_per_atom": -42}, "measured": ["Measured at an unlisted temperature: a = 2.813 Å (Wyckoff, Crystal Structures, volume 1, 1963; COD 9008808). The relaxed volume is 0.1% smaller.", "Measured: density 8.54 g/cm³ (X-ray density).", "Measured: volume 11.13 Å³/atom (diffraction)."], "notes_on_the_results": {"notes": ["The relaxed crystal is itself among the listed phases, one from the Materials Project, and the Materials Project or the COD lists a sample in its space group.", "No lower state came from starting with parallel spins."]}, "run_times": {"relaxation_and_ground_state": ["r²SCAN single point, 4 runs (2 atoms): from 3 s (500 k-points, spin-polarised) to 5 s (2,916 k-points, spin-polarised, light settings) on 4 vCPUs, summing to 14 s.", "r²SCAN relaxation, 2 runs (2 atoms): 4 s (4,000 k-points, 5 steps) and 8 s (9,826 k-points, 4 steps) on 4 vCPUs.", "r²SCAN single point with band energies (2 atoms, 2,048 k-points, bands at 338 k-points): 3 s on 4 vCPUs (AMD EPYC 9R45).", "Together these used 1.9 vCPU-minutes."]}}